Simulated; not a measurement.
{"formula": "CdInICl2", "space_group": "P2_1/m", "property": "effective masses", "method": {"name": "r²SCAN+rVV10 without spin–orbit coupling or phonons, as the bare bands' conductivity masses, averaged over each edge's carriers at 300 K", "program": "The DFT code and BoltzTraP2 26.3.1", "known_error": "In our tests against HSE06 with spin–orbit coupling, r²SCAN's mean masses were 8% off for the electrons of 12 semiconductors and 13% off for the holes of nine, which were mostly too light."}, "notes": ["A carrier's mass is the harmonic mean over directions.", "The distance to the next band is the least at one k-point, among the states within 0.1 eV of the edge.", "Spin–orbit coupling on its heavy atoms can change the masses markedly.", "Coordinates of k are in the reciprocal axes of the conventional cell.", "The remaining notes are on the crystal's structure and ground state.", "The gap of a halide in r²SCAN+rVV10 is typically 25 to 35% too narrow, by our tests."], "caution": "The crystal's structure or ground state is in some doubt; see the notes after the results.", "structure": {"cell": {"a": 8.43, "b": 4.966, "c": 7.198, "beta": 85.24}, "sites": [["Cd", "2e", 0.0906, 0.25, 0.2038], ["In", "2e", 0.3025, 0.25, 0.7207], ["I", "2e", 0.4141, 0.25, 0.2707], ["Cl", "2e", 0.8612, 0.25, 0.4391], ["Cl", "2e", 0.8847, 0.25, 0.933]], "relaxed_in": "r²SCAN+rVV10", "starting_structure": "a calculated one from the Alexandria database"}, "values": {"electron_mass_mₑ": 0.86, "electron_masses_by_direction_mₑ": {"along b": 0.45, "along a": 1.1, "normal to the ab plane": 2.5}, "electron_density_of_states_mass_mₑ": 1.6, "effective_density_of_conduction_states_at_300_K_per_cm3": 4.9e+19, "conduction_bottom_at": "near k = (0.4, 0, −0.27)", "distance_to_the_next_conduction_band_eV": 0.35, "hole_mass_mₑ": 1.3, "hole_masses_by_direction_mₑ": {"at 15° from the normal to the ab plane": 0.95, "along b": 1.1, "at 15° from a": 2.9}, "hole_density_of_states_mass_mₑ": 2.1, "effective_density_of_valence_states_at_300_K_per_cm3": 7.4e+19, "valence_top_at": "near k = (0, 0.33, 0.5)", "distance_to_the_next_valence_band_eV": 0.02}, "ground_state": {"method": "r²SCAN+rVV10", "program": "dft", "energy_above_hull_meV_per_atom": 68, "magnetic_order": "none"}, "notes_on_the_results": {"notes": ["The remaining notes are on the crystal's structure and ground state.", "The crystal's relaxation moved far from the starting structure.", "The crystal's strongest bonds, judged by their lengths, formed layers before its relaxation, and now form a three-dimensional network."]}, "run_times": {"this_property": ["r²SCAN+rVV10 single point with band energies, 6 runs (10 atoms, 32 k-points): from 10 s (bands at 56 k-points) to 25 s (bands at 320 k-points) on 16 vCPUs (Intel Xeon), summing to 95 s.", "r²SCAN+rVV10 single point with band energies (10 atoms, 32 k-points, bands at 2 k-points): 4 s on 4 vCPUs (AMD EPYC).", "BoltzTraP2, band interpolation and Boltzmann transport (10 atoms, 4 bands, 685 irreducible k-points): 34 s on 4 vCPUs (AMD EPYC).", "Together these used 28 vCPU-minutes."]}}